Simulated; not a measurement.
{"formula": "La3CuGeSe7", "space_group": "P6_3", "property": "relaxed structure and ground state", "method": {"name": "optB88-vdW", "program": "VASP 6.6.1", "in_general": "The crystal is relaxed with density functional theory in VASP, a plane-wave PAW code, using optB88-vdW, a nonlocal van der Waals functional, with spin. DFT starts from a learned potential's guess (PET-MAD or PET-OMat) where that lies near the starting structure, and from the starting structure too where the guess goes far. A few collinear magnetic orders are tried wherever a moment survives, and the relaxation keeps the starting symmetry unless such an order lowers it. All this is at 0 K, for perfectly ordered crystals, without zero-point energy, spin–orbit coupling or a Hubbard U. VASP gives the energies, forces and stresses, and our own optimiser moves the atoms and the cell, with the stress corrected for the finite cutoff."}, "structure": {"cell": {"a": 10.769, "c": 6.194}, "sites": [["La", "6c", 0.1315, 0.356, 0], ["Cu", "2a", 0, 0, 0.0283], ["Ge", "2b", "1/3", "2/3", 0.4162], ["Se", "2b", "1/3", "2/3", 0.7976], ["Se", "6c", 0.0943, 0.255, 0.5164], ["Se", "6c", 0.098, 0.5781, 0.262]], "relaxed_in": "optB88-vdW", "starting_structure": "a measured one from the Crystallography Open Database", "before_relaxation": {"space_group": "P6_3", "cell": {"a": 10.725, "c": 6.133}, "sites": [["La", "6c", 0.1296, 0.3563, 0], ["Cu", "2a", 0, 0, 0.0308], ["Ge", "2b", "1/3", "2/3", 0.4151], ["Se", "2b", "1/3", "2/3", 0.794], ["Se", "6c", 0.0925, 0.2543, 0.5158], ["Se", "6c", 0.1014, 0.5807, 0.2646]]}}, "values": {"volume_Å3_per_atom": 25.92, "density_g_per_cm3": 5.9, "formation_energy_eV_per_atom": -1.472, "band_gap_eV": 1.09, "least_direct_gap_eV": 1.14, "magnetic_order": "none"}, "measured": ["Measured at an unlisted temperature: a = 10.725 Å and c = 6.133 Å (Journal of Alloys and Compounds 335, 5, 2002; COD 1531982). The relaxed volume is 1.8% larger. In the measured cell, the relaxed fractional coordinates put every atom within 0.04 Å of its measured place."], "notes_on_the_results": {"notes": ["Relaxed La₃CuGeSe₇: space group P6_3, 24 atoms in the primitive cell, 25.92 Å³ per atom, 5.90 g/cm³", "Neighbours: La has 8 Se at 3.00 to 3.34 Å and 1 Cu at 3.36 Å. Cu has 3 Se at 2.41 Å, 2 Cu at 3.10 Å and 3 La at 3.36 Å [CuSe₃ trigonal plane]. Ge has 4 Se (1 at 2.36 and 3 at 2.41 Å) [GeSe₄ tetrahedron, angles 105 to 113°]. Se1 has 1 Ge at 2.36 Å and 3 La at 3.20 Å. Se2 has 1 Cu at 2.41 Å and 4 La (2 at 3.00, 1 at 3.14 and 1 at 3.34 Å). Se3 has 1 Ge at 2.41 Å and 3 La (1 at 3.06, 1 at 3.16 and 1 at 3.25 Å). The shortest La–Ge distance is 3.91 Å.", "Formation energy: −1.472 eV per atom, from double hcp La (space group P6_3/mmc), fcc Cu (space group Fm-3m), Ge (space group Fd-3m) and trigonal Se (space group P3_121).", "Magnetism: no moments survive from a start with parallel spins.", "Band gap (optB88-vdW): 1.09 eV, indirect, from a point near k = (0, 0, 0.1) to a point near k = (0, 0, 0.34). At their nearest, the two edges' k-points lie 0.25 Å⁻¹ apart. The least direct gap is 1.14 eV, at a point near k = (0, 0, 0.33). Here k is in the reciprocal axes of the conventional cell."]}, "run_times": {"this_calculation": ["The learned potential PET-MAD, first guess at the structure, which DFT may not use (24 atoms): 16 s on 4 vCPUs (Intel Xeon).", "VASP, optB88-vdW single point, 2 runs (24 atoms): 2.6 min (12 k-points, spin-polarised, light settings) and 4.1 min (45 k-points) on 32 vCPUs (AMD EPYC).", "The learned potential PET-OMat, finite-difference Hessian to precondition DFT's relaxation (24 atoms): 12 s on 4 vCPUs (AMD EPYC).", "VASP, optB88-vdW relaxation (24 atoms, 12 k-points, 5 steps): 9.6 min on 32 vCPUs (AMD EPYC).", "VASP, optB88-vdW single point with band energies (24 atoms, 36 k-points, bands at 56 k-points): 27 min on 32 vCPUs (Intel Xeon).", "Together these used 23 vCPU-hours."]}}